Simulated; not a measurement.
{"formula": "Sc2O3", "space_group": "Pna2_1", "property": "orbital make-up of the electronic states", "method": {"name": "r²SCAN, with Löwdin's projections of the states", "program": "our DFT code", "known_error": "In our tests on 61 crystals, our DFT code and VASP agreed within 0.05 eV on a centre and 1 point on a share nine times in ten, but another choice of orbitals often changes a share by 10 to 60% of itself, and typically moves a centre by 0.1 eV, or by 0.3 for an early metal's d and 0.7 for a metal's p."}, "notes": ["Our DFT code projects the states on free atoms' orbitals, made orthogonal by Löwdin's method, and our own script averages over energy, so counts and shares are approximate.", "A shell's centre is the mean energy of the middle 80% of its filled states, over all its element's atoms, and its marks are the means around their 10% and 90% points. Its count includes its share of the bonds, so a formally empty shell has one too.", "What a shell has below the lowest energy that is counted, as in the 2s bands of N, O and F, is left out, so its count can be short.", "Energies are from the valence-band top, and states are counted down to −12 eV. A shell may have gaps between its marks, so its centre is a mean and needn't be a level. Weight in a distant band can pull a mark far out, and the centre too.", "The shares of the highest filled and the lowest empty state are means over any states that are degenerate with them. Those within 0.3 eV can differ, since a flatter band nearby can outweigh that state.", "The rest of the states lies in shells that aren't named, such as most elements' outer s, or in no orbital, as between the atoms. Most metals' empty p shells aren't projected on, so their neighbours' counts and shares take in part of that weight.", "The d shell of Sc is wide enough to take in part of the neighbours' states, so its weight in the filled states can be too high.", "The remaining notes are on the crystal's structure and ground state.", "The gap in r²SCAN is typically 20 to 30% too narrow, by our tests."], "caution": "The crystal's structure or ground state is in some doubt; see the notes after the results.", "values": {"filled_shells": {"Sc 3d": {"electrons_per_atom": 1.2, "centre_eV": -2.18, "lower_mark_eV": -3.2, "upper_mark_eV": -0.9}, "O 2p": {"electrons_per_atom": 5.0, "centre_eV": -1.7, "lower_mark_eV": -3.0, "upper_mark_eV": -0.4}}, "shares_within_0.3_eV_of_the_valence_band_top_percent": {"O 2p": 94, "Sc 3d": 5, "the rest": 2}, "shares_within_0.3_eV_of_the_conduction_band_bottom_percent": {"Sc 3d": 90, "O 2p": 7, "the rest": 3}, "shares_of_the_highest_filled_state_percent": {"O 2p": 96, "Sc 3d": 3, "the rest": 1}, "shares_of_the_lowest_empty_state_percent": {"Sc 3d": 90, "O 2p": 7, "the rest": 4}}, "structure": {"cell": {"a": 5.404, "b": 9.173, "c": 9.941}, "sites": [["Sc", "4a", 0.182, 0.0335, 0], ["Sc", "4a", 0.1862, 0.6608, 0.008], ["Sc", "4a", 0.1921, 0.3461, 0.7824], ["Sc", "4a", 0.1991, 0.3581, 0.201], ["O", "4a", 0.0128, 0.8281, 0.128], ["O", "4a", 0.0199, 0.4832, 0.632], ["O", "4a", 0.0442, 0.1754, 0.1428], ["O", "4a", 0.1518, 0.6658, 0.3685], ["O", "4a", 0.1546, 0.9919, 0.4095], ["O", "4a", 0.1576, 0.3394, 0.4005]], "relaxed_in": "r²SCAN", "starting_structure": "a calculated one from the Alexandria database"}, "ground_state": {"method": "r²SCAN", "program": "our DFT code", "energy_above_hull_meV_per_atom": 95, "magnetic_order": "none"}, "notes_on_the_results": {"notes": ["The remaining notes are on the crystal's structure and ground state.", "The crystal lies 95 meV per atom above another structure of this formula, a measured one (COD 4501808) in space group Ia-3."]}, "run_times": {"this_property": ["Our DFT code, r²SCAN single point with density of states (40 atoms, 45 k-points, 360-point k-mesh for the density of states): 2.2 min on 16 vCPUs (AMD EPYC)."]}}